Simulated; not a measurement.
{"formula": "ZrPd6Au5", "space_group": "Cmmm", "property": "orbital make-up of the electronic states", "method": {"name": "r²SCAN, with Löwdin's projections of the states", "program": "our DFT code", "known_error": "In our tests on 61 crystals, our DFT code and VASP agreed within 0.05 eV on a centre and 1 point on a share nine times in ten, but another choice of orbitals often changes a share by 10 to 60% of itself, and typically moves a centre by 0.1 eV, or by 0.3 for an early metal's d and 0.7 for a metal's p."}, "notes": ["Our DFT code projects the states on free atoms' orbitals, made orthogonal by Löwdin's method, and our own script averages over energy, so counts and shares are approximate.", "A shell's centre is the mean energy of the middle 80% of its filled states, over all its element's atoms, and its marks are the means around their 10% and 90% points. Its count includes its share of the bonds, so a formally empty shell has one too.", "Energies are from the Fermi level, and states are counted down to −12 eV, or −17 for Zr 4d. A shell may have gaps between its marks, so its centre is a mean and needn't be a level. Weight in a distant band can pull a mark far out, and the centre too.", "Densities of states are of both spins, and are converged to about 5%, except beside narrow peaks and in dips. Those at the Fermi level are averaged over about 0.1 eV, so beside a steep edge they take in its tail.", "These states are calculated without spin–orbit coupling, which would split Au 5d."], "caution": "Some of these results are doubtful; see the notes after them.", "values": {"filled_shells": {"Zr 4d": {"electrons_per_atom": 2.7, "centre_eV": -3.37, "lower_mark_eV": -5.8, "upper_mark_eV": -1.0}, "Pd 4d": {"electrons_per_atom": 9.4, "centre_eV": -2.59, "lower_mark_eV": -5.1, "upper_mark_eV": -1.0}, "Au 5d": {"electrons_per_atom": 9.7, "centre_eV": -4.28, "lower_mark_eV": -5.9, "upper_mark_eV": -1.7}}, "states_at_the_fermi_level_per_eV_per_atom": 0.34, "mean_states_per_eV_per_atom_in_ranges_from_the_fermi_level": {"−1.5 to 0 eV": 1.02, "−0.3 to 0 eV": 0.29, "0 to 0.3 eV": 0.32, "0 to 1.5 eV": 0.38}, "shares_at_the_fermi_level_percent": {"Pd 4d": 34, "Au 5d": 14, "Zr 4d": 12, "the rest": 41}, "states_at_the_fermi_level_per_eV_per_atom_of_its_element": {"Zr 4d": 0.49, "Pd 4d": 0.23, "Au 5d": 0.11}}, "structure": {"cell": {"a": 4.12, "b": 12.295, "c": 7.747}, "sites": [["Zr", "2a", 0, 0, 0], ["Pd", "4l", 0, 0.5, 0.243], ["Pd", "8n", 0, 0.1648, 0.2477], ["Au", "2d", 0, 0, 0.5], ["Au", "4i", 0, 0.3327, 0], ["Au", "4j", 0, 0.3353, 0.5]], "relaxed_in": "r²SCAN", "starting_structure": "a calculated one from the Alexandria database"}, "ground_state": {"method": "r²SCAN", "program": "our DFT code", "energy_above_hull_meV_per_atom": 0, "magnetic_order": "none"}, "notes_on_the_results": {"notes": ["Within 1.5 eV of the Fermi level the density of states, per eV and atom and averaged over about 0.1 eV, is highest (1.70) at the lower end of that range. Within 1.5 eV of the Fermi level it is lowest (0.24) at +0.45 eV.", "The rest of the states lies in shells that aren't named, such as most elements' outer s, or in no orbital, as between the atoms. At the Fermi level it is so large that the named shells are a poor description. Most metals' empty p shells aren't projected on, so their neighbours' counts and shares take in part of that weight."]}, "run_times": {"this_property": ["Our DFT code, r²SCAN single point with density of states (12 atoms, 405 k-points, 2,601-point k-mesh for the density of states): 49 s on 16 vCPUs (AMD EPYC)."]}}